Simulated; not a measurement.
{"formula": "NiSe", "space_group": "P6_3/mmc", "property": "surface energy and band edges", "of": {"face": "(1 0 -1 0)", "termination": "Se, with 2 Ni at 1.06 Å beneath it as cut"}, "method": {"name": "r²SCAN on a slab, with HSE06 for the band edges that are marked so", "program": "dft", "known_error": "Magnets with a gap are untested, and on ten faces of other crystals ionisation energies were on average 0.8 eV too low in r²SCAN and 0.4 eV off in HSE06, and up to 1.7 and 1.1 too low."}, "notes": ["The slab was started in the crystal's magnetic order, and no other was tried at the face.", "The moments are sizes, for each element's outermost atoms, however deep those lie. Each is within a sphere whose radius is about 0.4 of its atom's shortest bond, so a change in that bond at the face changes the value by that alone.", "The cut breaks 19.7 Ni–Se (2.53 Å) bonds per nm², for the two new faces together.", "The slab's atoms weren't shaken in DFT, so any distortion that orders the orbitals at the face may have been missed. In our tests with a U on six faces whose ions have a choice of orbitals, shaking lowered two surface energies, by 12 and 23%.", "The slab is bare and stoichiometric. A learned potential (PET-OMat) chose its cut and starting positions, from which r²SCAN relaxed it, with its middle held. A reconstruction may have been missed.", "The remaining notes are on the crystal's structure and ground state.", "r²SCAN's large moments can open a gap in a chalcogenide or pnictide of Fe, Co or Ni that is really a metal, as FeSe is, though a real gap may also be over twice as wide.", "r²SCAN can choose the wrong magnetic order, or give one to a crystal that really has none."], "structure": {"cell": {"a": 3.681, "c": 5.502}, "sites": [["Ni", "2a", 0, 0, 0], ["Se", "2c", "1/3", "2/3", 0.25]], "relaxed_in": "r²SCAN", "starting_structure": "a measured one from the Crystallography Open Database", "slab": {"atoms": 28, "thickness_A": 22.3, "surface_cell": {"a": 3.68, "b": 5.5, "gamma": 90.0}}}, "values": {"surface_energy_J_per_m2": 0.73, "ionisation_energy_eV": 5.57, "electron_affinity_eV": 5.35, "ionisation_energy_hse06_eV": 5.82, "electron_affinity_hse06_eV": 4.66, "gap_at_face_eV": 0.21, "tensile_surface_stress_averaged_over_directions_N_per_m": 1.7, "outer_atoms_move_out_from_slab_middle_A": {"Se": -0.04}, "moment_within_spheres_of_topmost_atoms_μB": {"Ni": 1.14}, "their_moment_within_spheres_in_the_crystal_μB": {"Ni": 1.13}}, "ground_state": {"method": "r²SCAN", "program": "dft", "energy_above_hull_meV_per_atom": 0, "magnetic_order": "antiferromagnetic"}, "run_times": {"this_property": ["The learned potential PET-OMat, first guess at the structure, which DFT may not use (4 atoms): 8 s on 4 vCPUs (AMD EPYC).", "The learned potential PET-OMat, screening and relaxations of candidate slabs, 3 runs (at most 96 atoms): from 27 s (1 face) to 5.5 min (13 faces) on 16 vCPUs, summing to 6.6 min.", "r²SCAN relaxation in a fixed cell, 8 runs (spin-polarised, cell with vacuum): from 31 s (28 atoms, 24 k-points, 3 steps) to 4.1 min (64 atoms, 30 k-points, 6 steps) on 16 vCPUs (AMD EPYC), summing to 16 min.", "r²SCAN single point, 10 runs (spin-polarised): from 25 s (20 atoms, 48 k-points, cell with vacuum) to 6.0 min (64 atoms, 72 k-points, cell with vacuum) on 16 vCPUs, summing to 25 min.", "r²SCAN single point, 2 runs (spin-polarised): 28 s (4 atoms, 528 k-points) and 29 s (20 atoms, 15 k-points, cell with vacuum) on 4 vCPUs (AMD EPYC).", "HSE06 single point with band energies (4 atoms, 144 k-points, bands at 5 k-points, spin-polarised): 14 s on 16 vCPUs (AMD EPYC).", "r²SCAN single point with band energies, 2 runs (4 atoms, bands at 1 k-point, spin-polarised): 6 s (144 k-points) and 7 s (384 k-points) on 4 vCPUs (AMD EPYC).", "r²SCAN single point with band energies (28 atoms, 48 k-points, bands at 33 k-points, spin-polarised, cell with vacuum): 92 s on 16 vCPUs (AMD EPYC).", "HSE06 single point, with its SCF unconverged (48 atoms, 12 k-points, spin-polarised, cell with vacuum): 20 min on 32 vCPUs (AMD EPYC).", "HSE06 single point, with its SCF unconverged, 3 runs (spin-polarised, cell with vacuum): from 2.6 min (20 atoms, 15 k-points) to 16 min (24 atoms, 24 k-points) on 16 vCPUs (AMD EPYC), summing to 27 min.", "HSE06 single point, unfinished (48 atoms, 12 k-points, spin-polarised, cell with vacuum): 5.0 h on 32 vCPUs (AMD EPYC).", "HSE06 single point (20 atoms, 15 k-points, spin-polarised, cell with vacuum): 66 min on 16 vCPUs (AMD EPYC).", "Together these used 209 vCPU-hours.", "These runs were for 3 cuts of its faces together."]}}